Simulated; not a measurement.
{"formula": "LiSrBO3", "space_group": "P2_1/c", "property": "the gap in a hybrid made for molecules, with unscreened exchange at long range", "method": {"name": "a long-range corrected hybrid, starting from the crystal as relaxed in r²SCAN", "program": "dft", "settings": {"hybrid": "LC-wPBE"}, "run_in": "LC-ωPBE", "as_run": ["The DFT code calculated the crystal as relaxed in r²SCAN, with no atom moved, in LC-ωPBE, which has no exact exchange at short range and 100% at long range, on PBE."], "in_general": "CAM-B3LYP (Yanai et al., 2004) and LC-ωPBE (Vydrov and Scuseria, 2006) lack a crystal's screening. Spin–orbit coupling and zero-point motion are left out. Allowing for those, in our tests CAM-B3LYP's gaps were 1 to 3 eV too wide in semiconductors and main-group oxides, and LC-ωPBE's 4 to 5, reaching 5 and 7 with partly filled d shells. CAM-B3LYP was within about 1 eV in alkali halides and alkaline-earth fluorides. The DFT code gives the levels and the moments. Our own scripts find the band edges, taking levels between the k-mesh's points from a like hybrid of shorter range."}, "notes": ["The DFT code calculated the crystal as relaxed in r²SCAN, with no atom moved, in LC-ωPBE, which has no exact exchange at short range and 100% at long range, on PBE."], "values": {"band_gap_by_LC-ωPBE_in_eV": 11.76}, "structure": {"cell": {"a": 6.478, "b": 6.699, "c": 7.682, "beta": 122.64}, "sites": [["Li", "4e", 0.0915, 0.0918, 0.1937], ["Sr", "4e", 0.3347, 0.6238, 0.135], ["B", "4e", 0.2359, 0.135, 0.9256], ["O", "4e", 0.0582, 0.1123, 0.7168], ["O", "4e", 0.2574, 0.5098, 0.5621], ["O", "4e", 0.3851, 0.1997, 0.4924]], "relaxed_in": "r²SCAN", "starting_structure": "a measured one from the Crystallography Open Database"}, "notes_on_the_results": {"notes": ["Band gap (LC-ωPBE): 11.76 eV, indirect, from the zone-boundary point k = (0.5, 0, 0) to Γ. The least direct gap is 12.06 eV, at a point near k = (0.02, 0, 0.06). r²SCAN's own gap is 5.16 eV, and its least direct gap is 5.41 eV. Here k is in the reciprocal axes of the conventional cell."]}, "run_times": {"this_calculation": ["LC-ωPBE single point (24 atoms, 3×3×3 k-mesh): 26 s on 16 vCPUs (AMD EPYC).", "The DFT code, double-range-separated hybrid single point with band energies (24 atoms, 3×3×3 k-mesh, bands at 8 k-points): 2.1 min on 16 vCPUs (Intel Xeon).", "Together these used 41 vCPU-minutes."]}}